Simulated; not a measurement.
{"formula": "Ba2MgO2Cl2", "space_group": "I4/mmm", "property": "spin–orbit splittings at the band edges", "method": {"name": "r²SCAN with spin–orbit coupling", "program": "dft", "known_error": "In our tests on 11 semiconductors with no atom heavier than tellurium, r²SCAN's split-off energies were typically 5% under the measured ones (in Carrier and Wei, arXiv:cond-mat/0403409), while its gaps are usually too narrow, and its spin splittings have had only one test against measurement (Sakano et al., arXiv:1205.3005)."}, "notes": ["The bands, and so the gap, were made self-consistent with spin–orbit coupling, with no atom moved.", "The crystal has an inversion, which with time reversal keeps every level twofold, so no band's spins are split.", "Coordinates of k are in the reciprocal axes of the conventional cell.", "The remaining notes are on the crystal's structure and ground state.", "The gap in r²SCAN is typically 20 to 30% too narrow, by our tests."], "structure": {"cell": {"a": 4.239, "c": 15.884}, "sites": [["Ba", "4e", 0, 0, 0.3907], ["Mg", "2a", 0, 0, 0], ["O", "4c", 0, 0.5, 0], ["Cl", "4e", 0, 0, 0.1773]], "relaxed_in": "r²SCAN", "starting_structure": "a calculated one from the Alexandria database"}, "values": {"r²SCAN_gap_without_the_coupling_eV": 3.81, "r²SCAN_gap_with_the_coupling_eV": 3.81, "valence_top_at": "near k = (0.5, 0.5, 0.33)", "conduction_bottom_at": "zone-boundary point k = (0, 0, 1)", "valence_spin_splitting_meV": 0, "valence_spin_splitting_coefficient_α_eV_Å": 0, "conduction_spin_splitting_meV": 0, "conduction_spin_splitting_coefficient_α_eV_Å": 0}, "ground_state": {"method": "r²SCAN", "program": "dft", "energy_above_hull_meV_per_atom": 52, "magnetic_order": "none"}, "notes_on_the_results": {"notes": ["Without the coupling, neither edge is a threefold level that lies clear of the other bands, so no split-off energy is given."]}, "run_times": {"this_property": ["r²SCAN+SOC single point with band energies (7 atoms, 64 k-points, with a search for the band edges over many further k-points): 9 s on 16 vCPUs (Intel Xeon)."]}}